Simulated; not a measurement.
{"formula": "Ni5InP", "space_group": "P4/mmm", "property": "surface energy and work function", "of": {"face": "(1 0 1)", "terminations": ["Ni, with Ni at 0.32 Å and InP at 0.95 Å beneath it as cut", "Ni, with Ni at 0.63 Å and Ni at 0.95 Å beneath it as cut"]}, "method": {"name": "r²SCAN on a slab", "program": "dft", "known_error": "In our r²SCAN tests, work functions were 0.2 eV too low on average and up to 0.7 (37 faces of 16 crystals), and five elements' mean surface energies within 21% of measurement; compounds' are untested."}, "notes": ["The slab has no spin, so any moment that Ni would take up at the face is left out.", "The surface stress is rough: in our test on one face of a metal, it went from 0.8 to 1.9 N/m with the mesh and the thickness.", "The cut breaks 33.6 Ni–Ni (2.54 to 2.64 Å), 14.9 Ni–In (2.58 to 2.64 Å) and 7.5 Ni–P (2.22 Å) bonds per nm², for the two new faces together.", "The slab's two sides differ, so its energy and stress are their means, and any pair of numbers is in the order of the terminations.", "The slab is bare and stoichiometric. A learned potential (PET-OMat) chose its cut and starting positions, from which r²SCAN relaxed it, with its middle held. A reconstruction may have been missed, and no other thickness was tried."], "values": {"mean_surface_energy_J_per_m2": 1.92, "work_function_eV": [4.42, 4.19], "mean_tensile_surface_stress_averaged_over_directions_N_per_m": 0.3, "outer_atoms_move_out_from_slab_middle_A": [{"Ni": -0.24}, {"Ni": -0.22}]}, "structure": {"cell": {"a": 3.652, "c": 6.368}, "sites": [["Ni", "1a", 0, 0, 0], ["Ni", "4i", 0, 0.5, 0.3004], ["In", "1c", 0.5, 0.5, 0], ["P", "1b", 0, 0, 0.5]], "relaxed_in": "r²SCAN", "starting_structure": "a calculated one, made by putting other elements into a structure from the Materials Project or the Crystallography Open Database and relaxing it with the learned potential PET-OMat", "slab": {"atoms": 28, "thickness_A": 12.7, "surface_cell": {"a": 3.65, "b": 7.34, "gamma": 90.0}}}, "ground_state": {"method": "r²SCAN", "program": "dft", "energy_above_hull_meV_per_atom": 0, "magnetic_order": "none"}, "notes_on_the_results": {"notes": ["Another cut of this face gives 1.91 J/m²."]}, "run_times": {"this_property": ["The learned potential PET-OMat, first guess at the structure, which DFT may not use (7 atoms): 13 s on 4 vCPUs (AMD EPYC).", "The learned potential PET-OMat, screening and relaxations of candidate slabs, 4 runs (at most 112 atoms): from 31 s (1 face) to 4.4 min (13 faces) on 16 vCPUs, summing to 6.5 min.", "r²SCAN relaxation in a fixed cell, 5 runs (cell with vacuum): from 23 s (28 atoms, 49 k-points, 4 steps) to 60 s (56 atoms, 30 k-points, 4 steps) on 16 vCPUs, summing to 3.3 min.", "r²SCAN single point, 8 runs: from 14 s (14 atoms, 1,350 k-points) to 2.8 min (56 atoms, 64 k-points, cell with vacuum) on 16 vCPUs, summing to 6.3 min.", "r²SCAN single point, 2 runs (7 atoms): 68 s (2,430 k-points) and 87 s (2,520 k-points) on 4 vCPUs (Intel Xeon).", "Together these used 4.5 vCPU-hours.", "These runs were for 5 cuts of its faces together."]}}